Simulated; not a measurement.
{"formula": "TlLaO", "space_group": "P4/nmm", "property": "optical response and colour of a metal", "method": {"name": "r²SCAN", "program": "dft", "known_error": "In our tests on 21 metals, its reflectance near 633 nm missed the measured one by 4 percentage points in the median, but by 19 to 28 in copper, TiN and AuAl₂, and in an earlier test by 38 in VN."}, "notes": ["The spectrum is that of independent particles, without local fields or spin–orbit coupling. The free electrons' damping isn't calculated, but taken as 0.1 eV. The transitions between bands are smeared by 0.1 eV, and their lifetimes, which would smooth peaks and dips, are left out.", "r²SCAN misplaces the f levels of La, so the transitions from or to them are unreliable.", "The lowest plasmon is taken as the first energy at which ε₁ rises through zero with an ε₂ under 2, or under 5 if that zero is sharp. The strongest peak of energy loss can lie far higher. Over 8 eV ε₁ often grazes zero, so the plasmon can be many eV wide, and another zero could have counted. Its energy hasn't been tested against measurement."], "structure": {"origin_choice": 2, "cell": {"a": 4.082, "c": 8.629}, "sites": [["Tl", "2c", 0.25, 0.25, 0.4074], ["La", "2c", 0.25, 0.25, 0.8598], ["O", "2a", 0.75, 0.25, 0]], "relaxed_in": "r²SCAN", "starting_structure": "a guess, made by putting other elements into another crystal's structure, and relaxing or resizing it with learned potentials"}, "values": {"unscreened_plasma_energy_of_free_electrons_eV": 3.5, "least_unscreened_plasma_energy_over_polarisations_eV": 1.47, "polarisation_of_plasmon_and_onset": "across c", "lowest_plasmon_eV": 12.57, "interband_onset_eV": null, "reflectance_percent": {"450 nm": 57, "550 nm": 61, "633 nm": 57, "650 nm": 56}, "permittivity_at_633_nm": {"ε1": 0.34, "ε2": 17}, "interband_ε2": {"0.5 eV": 24, "0.75 eV": 11, "1 eV": 3.7, "1.25 eV": 7.0, "1.5 eV": 20, "2 eV": 16, "3 eV": 11, "5 eV": 3.9}, "colour_CIELAB": {"L*": 82, "a*": -4, "b*": 3, "C*": 4}, "sunlight_absorbed_by_an_opaque_piece_percent": 47, "daylight_through_a_10_nm_film_percent": 25, "width_of_hyperbolic_range_eV": 0.27, "absorption_of_a_small_sphere_in_water_um2_per_um3": {"400 to 700 nm": 22, "700 to 1350 nm": 4.8}, "mean_interband_ε2_from_800_to_2500_nm": 11}, "ground_state": {"method": "r²SCAN", "program": "dft", "energy_above_hull_meV_per_atom": 0, "magnetic_order": "none"}, "notes_on_the_results": {"notes": ["A reflectance is a flat surface's at normal incidence, and the colour is that of its mirror reflection in daylight. They and ε are means over polarisations. The film is free-standing, and the sunlight is AM1.5G. The sphere is far smaller than the wavelength, and a value for a range is a mean over photon energy.", "The crystal is so anisotropic that the film is calculated from the whole tensor of ε, and not from its mean. The film's value is the daylight that passes through flat grains which are much wider than the wavelength, averaged over all their orientations, for unpolarised light that falls face on. A single crystal 10 nm thick would pass 22 to 29%, depending on its orientation. A film whose grains are far smaller than its thickness would pass 25%, by Bruggeman's effective medium. We haven't tested either model of the grains against a measured film, and grains of a size between them can give a value outside both.", "The free electrons' plasma energy is 3.50 eV (4.2 across c and 1.5 along c). The plasmon is given for light polarised across c, where the crystal conducts best. That polarisation's ε₁ first rises through zero at 1.08 eV, but with an ε₂ of 5.4 that is too damped to count as a plasmon. The lowest zero that is sharp, or has little loss, is the plasmon at 12.57 eV. By axis, the lowest plasmons are: none under 8 eV (a zero at 1.08 eV is too damped) across c and 5.87 eV (a zero at 0.29 eV is too damped) along c.", "Up to 8 eV, the mean ε₂ of the transitions between bands has local peaks of 20 at 1.6 eV and 4.2 at 6.4 eV. For light polarised across c, the ε₂ of the transitions between bands is already over 1 at 0.3 eV, the lowest energy that is looked at, so no onset is given. A clear window, in which it stays under 1 just above the plasmon, is looked for only where the plasmon lies under 5 eV.", "At 633 nm, by axis, ε is −9.3 + 21i across c and 20 + 7.7i along c. Depending on the polarisation, it reflects 64% across c and 42% along c, a contrast of 22 points.", "Between 0.5 and 5 eV, a small sphere of it in water absorbs with its most prominent peak at 3.40 eV, where its cross-section for each volume is 91 μm² per μm³ and ε is −2.5 + 3.2i for the polarisation that absorbs most. The sphere's plasmon needs ε₁ near −3.5 and a small ε₂.", "From 0.72 eV to 0.99 eV the crystal is hyperbolic: ε₁ is negative for one polarisation and positive for another, and in both larger in size than ε₂. The loss matters least at 0.84 eV, where ε is −20 + 12i across c and 6.2 + 2.5i along c. Its lower end is set by the positive ε₁, and just beyond it ε is 3.8 + 3.9i along c. Its upper end is set by the negative ε₁, and just beyond it ε is −6.4 + 6.5i across c."]}, "run_times": {"this_property": ["r²SCAN single point with independent-particle optics (6 atoms, 432 k-points, 96 bands, k·p interpolation between the k-points): 88 s on 4 vCPUs (Intel Xeon)."]}}